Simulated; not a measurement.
{"formula": "LaMnF5", "space_group": "C2/c", "property": "Bader charges", "method": {"name": "r²SCAN+U (U = 1.7 eV on Mn), with Bader's analysis of the density", "program": "our DFT code", "known_error": "In our tests on over 100 crystals, our DFT code's and VASP's mean charges of an element differed by 0.01 e in the median, and by about 0.3 e at most, in perchlorates, where our DFT code's match a calculation with all the electrons."}, "notes": ["A Bader charge is not an oxidation state: in a salt it's usually smaller, and in an alloy it also counts how the atoms share the space.", "Our own script averages the atoms' charges, and gives any maximum of the density on a bond between two like atoms of a non-metal or metalloid to those atoms.", "The remaining notes are on the crystal's structure and ground state.", "In our tests on five chlorides and bromides, the gap in r²SCAN with a U was up to 1.5 eV too narrow. We have tested no fluoride, whose gap may be several eV too narrow.", "r²SCAN+U can choose the wrong magnetic order, or give one to a crystal that really has none."], "values": {"mean_charges_e": {"La": 2.38, "Mn": 1.67, "F": -0.81}, "mean_basin_volumes_Å3": {"La": 18.9, "Mn": 10.3, "F": 17.4}}, "structure": {"cell": {"a": 9.526, "b": 6.965, "c": 8.054, "beta": 114.9}, "sites": [["La", "4e", 0, 0.4469, 0.25], ["Mn", "4a", 0, 0, 0], ["F", "4e", 0, 0.1003, 0.25], ["F", "8f", 0.0074, 0.3095, 0.9677], ["F", "8f", 0.2375, 0.0198, 0.6216]], "relaxed_in": "r²SCAN+U (U = 1.7 eV on Mn)", "starting_structure": "a guess, made by putting other elements into a known structure and scaling its cell"}, "ground_state": {"method": "r²SCAN+U", "program": "our DFT code", "energy_above_hull_meV_per_atom": 102, "magnetic_order": "antiferromagnetic"}, "notes_on_the_results": {"notes": ["The basins leave out 4% of the cell, where the density is under 0.001 electrons per bohr³."]}, "run_times": {"this_property": ["Our DFT code, r²SCAN+U single point with Bader charges (14 atoms, 180 k-points, spin-polarised): 47 s on 16 vCPUs (AMD EPYC)."]}}